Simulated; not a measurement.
{"formula": "BaTa2O6", "space_group": "P-31m", "property": "point defect", "of": {"defect": "W on Ta's site"}, "method": {"name": "DD-RSH-CAM supercell at one k-point, with the atoms held where r²SCAN left them after a search in PBEsol, and corrected for its size, with a higher spin's energy counted from its closed shell's by a second code", "program": "VASP 6.6.1, with our DFT code for the band gap and the permittivities, our DFT code for the energy of a higher spin against its closed shell, and pydefect 0.10.1 for the correction", "known_error": "Seventeen donors' levels were 0.19 eV from measured ones on average, but the six deeper than 0.1 eV were 0.4 off and the worst 1.7. None of those checks against measurement had a state whose energy was counted from its closed shell's by a second code, as one is here."}, "notes": ["Charges from +1 to −3 were calculated, in a supercell of 72 atoms whose images lie 10.7 Å apart. There, at one mean-value k-point, away from Γ, VASP relaxed 17 defect structures with PBEsol, and then, with r²SCAN, the best at each charge that the defect held. A relaxation stops, often at its first step in the second functional, once it is predicted to gain under 4 meV more in the first or 8 meV in the second, and that gain is counted. One that runs out of steps may have up to 50 meV left. The size correction (after Kumagai and Oba) uses a static permittivity of 9.5 to 18.3 by axis.", "VASP then ran DD-RSH-CAM on five of the defect's structures and on the perfect cell, with the atoms held. Those are the states that were stable in r²SCAN or might become so, with any other spin that lay lowest in PBEsol but that neither of the two could hold, and the hybrid hasn't tested any other charge. The valence-band top is the perfect cell's highest level, moved by r²SCAN's step from its k-point to the true top, and the gap of 7.6 eV is DD-RSH-CAM's by our DFT code. These values leave out spin–orbit coupling, which narrows the ground state's gap by 0.05 eV. DD-RSH-CAM's share of exact exchange falls from 100% at short range to 27% at long range, which is the inverse of the crystal's electronic permittivity, and is half way between at 0.4 Å. Where a band edge is made of d levels whose shell isn't full, DD-RSH-CAM's gap can be far too wide: by 1 to 3 eV in the monoxides from MnO to NiO (Liu et al., 2020, J. Phys.: Condens. Matter 32, 015502). In our tests it is 0.7 eV too wide in TiO₂, whose shell is empty, and in LiCoO₂, whose cobalt has no moment, it is 6.5 eV where HSE06 gives 4.2.", "Where W has a partly filled d or f shell, its levels are less sure, since its structures and spins come from semilocal functionals, and a hybrid too can misplace such a shell.", "Spin–orbit coupling is left out, though it is strong in the 5d shell of W, so any level or spin that involves that shell is less sure.", "The remaining notes are on the crystal's structure and ground state.", "In a wide-gap oxide of Ti, V, Nb, Ta, Mo or W, the gap in r²SCAN is typically 0 to 15% below the measured edge of absorption, by our tests."], "caution": "Some of these results are doubtful; see the notes after them.", "values": {"host_band_gap_eV": 7.63, "stable_charges": [1, 0, -1, -2, -3], "transition_levels": [{"charges": "+1/0", "above_valence_band_eV": 4.44, "below_conduction_band_eV": 3.19}, {"charges": "0/-1", "above_valence_band_eV": 5.81, "below_conduction_band_eV": 1.82}, {"charges": "-1/-2", "above_valence_band_eV": 6.2, "below_conduction_band_eV": 1.43}, {"charges": "-2/-3", "above_valence_band_eV": 7.03, "below_conduction_band_eV": 0.6}]}, "structure": {"cell": {"a": 5.351, "c": 5.679}, "sites": [["Ba", "1a", 0, 0, 0], ["Ta", "2d", "1/3", "2/3", 0.5], ["O", "6k", 0.3953, 0, 0.303]], "relaxed_in": "r²SCAN", "starting_structure": "a calculated one from the Alexandria database"}, "ground_state": {"method": "r²SCAN", "program": "our DFT code", "energy_above_hull_meV_per_atom": 17, "magnetic_order": "none"}, "notes_on_the_results": {"notes": ["As the Fermi level rises through the gap, the defect's charge goes from +1 to 0, then −1, then −2, then −3. (+1/0) lies 4.44 eV above the valence-band top and 3.19 eV below the conduction-band bottom. (0/−1) lies 5.81 eV above the valence-band top and 1.82 eV below the conduction-band bottom. (−1/−2) lies 6.20 eV above the valence-band top and 1.43 eV below the conduction-band bottom. (−2/−3) lies 7.03 eV above the valence-band top and 0.60 eV below the conduction-band bottom.", "At a charge of +1, it has 6 O at 1.93 Å, where Ta had 6 O at 1.99 Å. At a charge of 0, with one unpaired electron and 84% of the atoms' spin on one W, it has 6 O at 1.91 to 2.03 Å, where Ta had 6 O at 1.99 Å. At a charge of −1, it has 6 O at 1.87 to 2.12 Å, where Ta had 6 O at 1.99 Å. At a charge of −2, with one unpaired electron and 75% of the atoms' spin on one W, it has 6 O at 1.99 to 2.15 Å, where Ta had 6 O at 1.99 Å. At a charge of −3, with two unpaired electrons and 73% of the atoms' spin on one W, it has 6 O at 2.07 to 2.19 Å, where Ta had 6 O at 1.99 Å.", "Where a closed shell's last filled and first empty orbitals lay close in energy and were at least partly localised, our DFT code relaxed it in r²SCAN both without spin and as a triplet. For the charge of −3, where they lay 0.23 eV apart, the triplet lies 0.06 eV higher than the closed shell. So the spin at −3 is unsure in r²SCAN. Our DFT code then ran DD-RSH-CAM on both spins, each held at its own structure in r²SCAN. The higher spin's energy is VASP's for the closed shell plus our DFT code's difference, and its atoms' spins are our DFT code's, by Hirshfeld's partition. In DD-RSH-CAM the triplet at −3 is 0.34 eV lower than the closed shell, and takes its place. No state with opposed spins and no net moment was sought.", "At a charge of −3, DD-RSH-CAM leaves a force of 0.7 eV/Å, net of any in the perfect cell, on an atom, so that state might gain up to some tenths of an eV by relaxing.", "Each charge's spin was chosen at a k-point that splits degenerate levels, and in PBEsol unless another came close there or a triplet was run as above, so a higher one may be the true one. Only the nearest neighbours are listed, so longer bonds may be left out.", "In the study in r²SCAN, the last electron at a charge of −2 and −3 is bound hardly more deeply, if at all, than one that traps itself in the perfect crystal, which gains 0.99 eV with its self-interaction avoided. So it may belong or pass to the host, and those charges may not be stable.", "The remaining notes are on the crystal's structure and ground state.", "The crystal lies 17 meV per atom above another structure of this formula, one built by analogy with a form of BaNb₂O₆, in space group Pbam."]}, "run_times": {"this_property": ["Our DFT code, r²SCAN DFPT permittivity and Born charges with their ground state (9 atoms, 81 k-points, further k-points of its own for the field's response): 15 s on 4 vCPUs (AMD EPYC).", "Our DFT code, RPA@r²SCAN dielectric matrix at one q-point with its ground state (9 atoms, 3 k-points, 1,264 empty bands, 150 eV screening cutoff): 6 s on 16 vCPUs (AMD EPYC).", "Our DFT code, DD-RSH-CAM single point (9 atoms, 4×4×4 k-mesh): 9 s on 16 vCPUs (AMD EPYC).", "Our DFT code, DD-RSH-CAM's screened stand-in single point with band energies (9 atoms, 4×4×4 k-mesh, bands at 5 k-points): 29 s on 16 vCPUs (AMD EPYC).", "Our DFT code, r²SCAN single point (9 atoms, 81 k-points): 4 s on 4 vCPUs (AMD EPYC 9R45).", "Our DFT code, HSE06 single point with band energies (9 atoms, 4×4×4 k-mesh, bands at 5 k-points): 67 s on 16 vCPUs (Intel Xeon).", "Our DFT code, r²SCAN single point with band energies (9 atoms, 180 k-points, bands at 4 k-points): 8 s on 4 vCPUs (Intel Xeon 6975P-C).", "Our DFT code, r²SCAN DFPT Γ-point phonons, permittivity and Born charges with their ground state (9 atoms, 81 k-points, further k-points of its own for the field's response): 13 s on 16 vCPUs (AMD EPYC).", "pydefect, finite-size charge corrections, 24 runs: 2 to 3 s each on 4 vCPUs (AMD EPYC), summing to 59 s.", "Our DFT code, r²SCAN relaxation of a supercell's atoms, to compare its spins, 2 runs (72 atoms, 1 k-point): 3.2 min (2 steps) and 21 min (spin-polarised, 6 steps) on 4 vCPUs (Intel Xeon).", "Our DFT code, DD-RSH-CAM single point of a supercell, to compare its spins, 2 runs (72 atoms, 1 k-point): 15 min and 40 min (spin-polarised) on 4 vCPUs (Intel Xeon).", "Its runs, timed or not, include those on the perfect crystal, and the semilocal search for the defect's structures."]}}